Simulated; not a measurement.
{"formula": "Sc8CO3N4", "space_group": "R-3m", "property": "Bader charges", "method": {"name": "r²SCAN, with Bader's analysis of the density", "program": "our DFT code", "known_error": "In our tests on over 100 crystals, our DFT code's and VASP's mean charges of an element differed by 0.01 e in the median, and by about 0.3 e at most, in perchlorates, where our DFT code's match a calculation with all the electrons."}, "notes": ["A Bader charge is not an oxidation state: in a salt it's usually smaller, and in an alloy it also counts how the atoms share the space.", "Our own script averages the atoms' charges, and gives any maximum of the density on a bond between two like atoms of a non-metal or metalloid to those atoms.", "Electrons between the atoms, as in an electride, count as an atom's unless the density has a maximum there."], "values": {"mean_charges_e": {"Sc": 1.81, "C": -2.18, "O": -1.51, "N": -1.94}, "mean_basin_volumes_Å3": {"Sc": 9.0, "C": 15.9, "O": 12.8, "N": 14.0}}, "structure": {"cell": {"a": 6.358, "c": 15.595}, "sites": [["Sc", "6c", 0, 0, 0.2459], ["Sc", "18h", 0.1644, 0.8356, 0.085], ["C", "3a", 0, 0, 0], ["O", "9e", 0.5, 0, 0], ["N", "3b", 0, 0, 0.5], ["N", "9d", 0.5, 0, 0.5]], "relaxed_in": "r²SCAN", "starting_structure": "a calculated one from the Alexandria database"}, "ground_state": {"method": "r²SCAN", "program": "our DFT code", "energy_above_hull_meV_per_atom": 7, "magnetic_order": "none"}, "run_times": {"this_property": ["Our DFT code, r²SCAN single point with Bader charges (16 atoms, 11×11×11 k-mesh): 15 s on 16 vCPUs (AMD EPYC)."]}}